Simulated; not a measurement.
{"material": "ZrSi₂ on CdZnTe₂(001)", "family": "semiconductors under one contact", "design": {"semiconductor": "CdZnTe2", "face": "(001)", "contact": "ZrSi2"}, "name": "ZrSi₂ on CdZnTe₂(001)", "semiconductor": "CdZnTe2", "semiconductor_face": "(001)", "contact": "ZrSi2", "contact_structure": "C49", "contact_space_group": "Cmcm", "spin": "none, so any magnetic order is left out", "terminating_element": null, "segregated_element": null, "method": "Periodic cells of alternating semiconductor and contact, each with two interfaces and its own orientation of the contact, which takes the strain. The learned potential PET-MAD chose each cell's endings and arrangement. Our DFT code then relaxed all but the semiconductor's middle in r²SCAN (PAW, 480 eV). A barrier joins r²SCAN's Fermi level to the bulk's HSE06 band edges through the electrostatic potential in that middle, with spin–orbit coupling in the valence edge. It and the interface energy are means of the cell's two interfaces. The interface energy is against the bulk semiconductor and the strained contact, whose strain energy is the learned potential's, at the chemical potentials given, which are in the middle of any range that is left free, and against the pure element for any added atoms. That with no reservoir has each cell at the potentials that favour it least, of those that the two crystals allow with the difference between the two mixed elements held as given. A relaxation has settled once its forces are under 0.12 eV/Å and the next step promises under 0.03 eV, or once they are under 0.35 eV/Å and two steps have gained under 0.03 eV.", "check_against_measurements": {"summary": "The calculated electron barriers were compared with 84 published values, for cleanly laid metals and a few silicides on 16 semiconductors, and their difference between two semiconductors under one contact was 0.42 eV off (root mean square), or 0.38 eV without two partly finished cases. Diamond, SiC, GaN and ZnO were then set aside, as their barriers had been 0.6 to 1.2 eV off in separate checks of changing the contact, and on the other eleven it was 0.30 eV off, against 0.58 eV for predicting none, with barriers that were 0.16 eV too low on average, and nearly 0.4 eV on ZnS, ZnTe and CdTe. The difference between two contacts on one III–V crystal was worse than predicting none, and so was that between two nitrides or other such compounds on Si or Ge. On Ge, counting a later comparison, six of the seven contacts that were calculated under 0.35 eV measure 0.49 to 0.60. The ordered alloys, InAs, GaSb, AlSb, AlP, BP, BAs, BeTe, CdSe, the polar faces of CdS, compound contacts on any of these but Si and Ge, hole barriers, interface energies and the effect of changing the face are unchecked.", "properties": {"electron barrier": {"bar": "missed, with an error in a change of 0.42 eV, against a bar of 0.40 and 1.50 for predicting no change, once two partly finished cases are counted", "least_change_taken_as_resolved": "0.45 eV"}}, "failed": {"a barrier's change between two contacts on one III–V crystal": "an error in a change of 0.22 eV, against a bar of 0.40 and 0.17 for predicting no change", "a barrier's change between two nitrides or other such compounds on Si or Ge": "an error in a change of 0.36 eV, against a bar of 0.40 and 0.26 for predicting no change"}}, "notes": ["with one cell, the barrier is that of the arrangement found, and another search could give a different one", "every interface is clean and at 0 K; the search lets the outer 3 to 4 Å of each crystal mix, which for a reactive metal can take up most or all of the contact, as that may be only 11 Å thick", "the search is short and can miss the lowest arrangement, and the barriers have no image lowering or band bending", "the k-mesh is shifted to leave out the zone's centre, so states at a band's very edge aren't sampled; a negative barrier means that the Fermi level lies in the band, and its size is rough", "VASP supplied the band edges' small steps from the k-mesh to the true extrema, and the spin–orbit shift", "the two mixed elements' chemical potentials differ as the energies of formation of CdTe and ZnTe do, or as nearly as the contact allows", "CdZnTe₂ is an ordered crystal, which stands for the alloy with equal parts", "a parent compound's calculated gap is 0.2 to 0.4 eV too narrow, so this crystal's is probably narrower than the real alloy's"], "caution": "Some of these results are doubtful; see the notes after them.", "electron_barrier_eV": 0.71, "hole_barrier_eV": 0.76, "hse06_band_gap_eV": 1.48, "interface_energy_J_per_m2": 0.29, "interface_energy_with_no_reservoir_J_per_m2": 1.25, "values_are": "means over the cells", "cells_without_a_result": 0, "barrier_standard_error_eV": 0.2, "barrier_standard_error_is": "from the difference between a cell's two interfaces", "chemical_potentials_against_the_elements_eV": {"Cd": -0.56, "Zn": -0.56, "Te": -0.56, "Zr": -0.99, "Si": -0.5}, "cells": [{"contact_face": "(010)", "contact_strains_percent": [-3.7, -4.2], "area_angstrom2": 99.8, "formula": "Cd19Si49Te46Zn19Zr32", "electron_barrier_eV": 0.71, "hole_barrier_eV": 0.76, "interface_energy_J_per_m2": 0.29, "rough_electron_barriers_at_the_semiconductors_upper_and_lower_faces_from_the_field_in_its_middle_eV": [0.51, 0.91], "depth_of_the_deepest_atom_whose_bonding_differs_from_the_bulks_angstrom": 3.4, "k_mesh": [4, 4, 1], "largest_force_eV_per_angstrom": 0.024, "relaxation_settled": true, "thickest_mixed_layer_angstrom": 0.0, "contact_atoms": 81, "contact_atoms_over_3.6_angstrom_from_the_semiconductors": 64, "structure_from_the_learned_potential": {"lattice_angstrom": [[4.468, 8.936, 0.0], [-8.936, 4.468, 0.0], [-5.606, -0.876, 40.961]], "species": ["Si", "Si", "Si", "Si", "Si", "Si", "Si", "Si", "Si", "Si", "Si", "Si", "Si", "Si", "Si", "Si", "Zr", "Zr", "Zr", "Zr", "Zr", "Zr", "Zr", "Zr", "Si", "Te", "Te", "Te", "Te", "Te", "Cd", "Cd", "Cd", "Cd", "Te", "Te", "Te", "Te", "Te", "Zn", "Zn", "Zn", "Zn", "Zn", "Te", "Te", "Te", "Te", "Te", "Cd", "Cd", "Cd", "Cd", "Cd", "Te", "Te", "Te", "Te", "Te", "Zn", "Zn", "Zn", "Zn", "Zn", "Te", "Te", "Te", "Te", "Te", "Cd", "Cd", "Cd", "Cd", "Cd", "Te", "Te", "Te", "Te", "Te", "Zn", "Zn", "Zn", "Zn", "Zn", "Te", "Te", "Te", "Te", "Te", "Cd", "Cd", "Cd", "Cd", "Cd", "Te", "Te", "Te", "Te", "Te", "Zn", "Zn", "Zn", "Zn", "Te", "Te", "Te", "Te", "Te", "Te", "Zr", "Zr", "Zr", "Zr", "Zr", "Zr", "Zr", "Zr", "Si", "Si", "Si", "Si", "Si", "Si", "Si", "Si", "Si", "Si", "Si", "Si", "Si", "Si", "Si", "Si", "Zr", "Zr", "Zr", "Zr", "Zr", "Zr", "Zr", "Zr", "Si", "Si", "Si", "Si", "Si", "Si", "Si", "Si", "Si", "Si", "Si", "Si", "Si", "Si", "Si", "Si", "Zr", "Zr", "Zr", "Zr", "Zr", "Zr", "Zr", "Zr"], "cartesian_positions_angstrom": [[-1.698, 9.505, -16.441], [-2.827, 7.272, -16.432], [-5.051, 2.785, -16.433], [-7.289, 3.884, -16.431], [-3.932, 10.602, -16.423], [-6.162, 6.116, -16.424], [-3.94, 5.03, -16.41], [-5.047, 8.361, -16.406], [-0.587, 6.143, -16.399], [0.532, 2.779, -16.392], [0.534, 8.386, -16.379], [1.651, 5.01, -16.38], [-1.701, 3.91, -16.379], [-0.582, 0.54, -16.372], [2.769, 7.253, -16.37], [-2.814, 1.672, -16.37], [-5.642, 4.403, -14.354], [-3.305, 8.979, -14.332], [-6.694, 7.738, -14.304], [-2.3, 5.667, -14.294], [-4.418, 12.239, -14.277], [-0.112, 10.082, -14.264], [-1.123, 2.221, -14.237], [1.061, 6.709, -14.236], [-1.225, 7.862, -13.174], [-5.521, 9.894, -12.77], [-0.034, 4.471, -12.76], [-3.461, 3.506, -12.727], [-7.671, 5.493, -12.693], [2.193, 8.936, -12.676], [-2.126, 10.881, -11.77], [-2.399, 6.976, -10.999], [2.308, 6.827, -10.407], [-2.26, 2.132, -10.289], [-4.664, 6.712, -9.456], [-4.132, 11.206, -9.323], [-0.321, 11.109, -9.298], [0.246, 2.247, -9.324], [-0.129, 6.676, -9.214], [-4.482, 4.558, -7.901], [-4.444, 8.864, -7.913], [0.037, 0.053, -7.841], [-0.006, 4.37, -7.785], [-0.025, 8.935, -7.779], [-6.702, 4.468, -6.376], [2.234, 4.468, -6.376], [2.234, 8.936, -6.376], [-2.234, 4.468, -6.376], [-2.234, 8.936, -6.376], [-2.234, 11.169, -4.653], [-6.702, 6.702, -4.653], [2.234, 6.702, -4.653], [-2.234, 2.234, -4.653], [-2.234, 6.702, -4.653], [0.0, 11.169, -2.929], [-4.468, 6.702, -2.929], [-4.468, 11.169, -2.929], [0.0, 2.234, -2.929], [0.0, 6.702, -2.929], [-4.468, 4.468, -1.464], [-4.468, 8.936, -1.464], [0.0, 0.0, -1.464], [0.0, 4.468, -1.464], [0.0, 8.936, -1.464], [-6.702, 4.468, 0.0], [2.234, 4.468, 0.0], [2.234, 8.936, 0.0], [-2.234, 4.468, 0.0], [-2.234, 8.936, 0.0], [-2.234, 11.169, 1.724], [-6.702, 6.702, 1.724], [2.234, 6.702, 1.724], [-2.234, 2.234, 1.724], [-2.234, 6.702, 1.724], [0.0, 11.169, 3.447], [-4.468, 6.702, 3.447], [-4.468, 11.169, 3.447], [0.0, 2.234, 3.447], [0.0, 6.702, 3.447], [-4.468, 4.468, 4.912], [-4.468, 8.936, 4.912], [0.0, 0.0, 4.912], [0.0, 4.468, 4.912], [0.0, 8.936, 4.912], [-6.702, 4.468, 6.376], [2.234, 4.468, 6.376], [2.234, 8.936, 6.376], [-2.234, 4.468, 6.376], [-2.234, 8.936, 6.376], [-2.402, 11.174, 8.006], [-6.728, 6.71, 8.152], [2.194, 6.721, 8.081], [-1.972, 2.217, 8.08], [-2.178, 6.743, 8.164], [-4.505, 10.778, 9.769], [-0.006, 11.077, 9.56], [0.044, 6.634, 9.872], [0.063, 2.238, 10.043], [-4.522, 6.854, 10.028], [-4.309, 13.17, 10.399], [-4.35, 4.412, 10.665], [0.002, 8.916, 11.028], [-5.359, 7.353, 12.818], [-2.906, 12.23, 13.079], [-1.847, 8.602, 13.101], [1.705, 9.718, 13.127], [2.775, 6.224, 13.168], [-0.559, 5.086, 13.221], [-3.986, 4.254, 13.277], [-0.652, 10.879, 14.689], [0.512, 7.429, 14.698], [-3.952, 9.777, 14.75], [3.858, 8.604, 14.759], [1.664, 4.045, 14.765], [-1.697, 2.981, 14.763], [-2.804, 6.396, 14.763], [-6.249, 5.365, 14.779], [-0.053, 9.167, 16.812], [-5.642, 3.615, 16.838], [-3.42, 2.464, 16.836], [-3.383, 8.068, 16.843], [-2.275, 10.307, 16.845], [2.169, 8.028, 16.848], [1.08, 5.781, 16.853], [-4.503, 5.834, 16.855], [-2.277, 4.691, 16.854], [-5.613, 9.163, 16.862], [-1.148, 6.925, 16.857], [-7.881, 4.712, 16.866], [-1.178, 1.332, 16.867], [-4.515, 11.411, 16.867], [-0.048, 3.559, 16.873], [-6.746, 6.94, 16.918], [-1.713, 8.614, 19.048], [-0.603, 5.254, 19.062], [2.742, 6.372, 19.062], [-5.058, 7.498, 19.069], [-3.957, 4.142, 19.051], [1.614, 9.72, 19.05], [0.501, 1.902, 19.079], [-2.836, 11.964, 19.059], [-2.834, 6.377, 19.927], [-1.732, 3.024, 19.932], [1.632, 4.137, 19.935], [-6.188, 5.262, 19.928], [-0.608, 10.849, 19.933], [0.509, 7.491, 19.939], [3.855, 8.604, 19.933], [-3.95, 9.732, 19.928], [-1.172, 6.937, 21.48], [-0.052, 3.586, 21.478], [-5.623, 9.173, 21.477], [-4.511, 5.822, 21.473], [-3.404, 2.471, 21.48], [2.186, 8.053, 21.485], [-7.864, 4.703, 21.474], [-2.282, 10.289, 21.476], [-2.29, 4.704, 22.362], [-1.166, 1.353, 22.345], [-6.739, 6.937, 22.353], [-5.632, 3.588, 22.371], [-0.057, 9.171, 22.353], [1.069, 5.818, 22.335], [-4.503, 11.404, 22.36], [-3.396, 8.055, 22.381]]}, "structure_relaxed_in_r2scan": {"lattice_angstrom": [[4.468, 8.936, 0.0], [-8.936, 4.468, 0.0], [-5.614, -0.851, 40.988]], "species": ["Si", "Si", "Si", "Si", "Si", "Si", "Si", "Si", "Si", "Si", "Si", "Si", "Si", "Si", "Si", "Si", "Zr", "Zr", "Zr", "Zr", "Zr", "Zr", "Zr", "Zr", "Si", "Te", "Te", "Te", "Te", "Te", "Cd", "Cd", "Cd", "Cd", "Te", "Te", "Te", "Te", "Te", "Zn", "Zn", "Zn", "Zn", "Zn", "Te", "Te", "Te", "Te", "Te", "Cd", "Cd", "Cd", "Cd", "Cd", "Te", "Te", "Te", "Te", "Te", "Zn", "Zn", "Zn", "Zn", "Zn", "Te", "Te", "Te", "Te", "Te", "Cd", "Cd", "Cd", "Cd", "Cd", "Te", "Te", "Te", "Te", "Te", "Zn", "Zn", "Zn", "Zn", "Zn", "Te", "Te", "Te", "Te", "Te", "Cd", "Cd", "Cd", "Cd", "Cd", "Te", "Te", "Te", "Te", "Te", "Zn", "Zn", "Zn", "Zn", "Te", "Te", "Te", "Te", "Te", "Te", "Zr", "Zr", "Zr", "Zr", "Zr", "Zr", "Zr", "Zr", "Si", "Si", "Si", "Si", "Si", "Si", "Si", "Si", "Si", "Si", "Si", "Si", "Si", "Si", "Si", "Si", "Zr", "Zr", "Zr", "Zr", "Zr", "Zr", "Zr", "Zr", "Si", "Si", "Si", "Si", "Si", "Si", "Si", "Si", "Si", "Si", "Si", "Si", "Si", "Si", "Si", "Si", "Zr", "Zr", "Zr", "Zr", "Zr", "Zr", "Zr", "Zr"], "cartesian_positions_angstrom": [[-1.692, 9.466, -16.447], [-2.819, 7.236, -16.453], [-5.046, 2.755, -16.448], [-7.282, 3.862, -16.454], [-3.927, 10.573, -16.429], [-6.154, 6.098, -16.455], [-3.929, 4.999, -16.451], [-5.039, 8.329, -16.436], [-0.572, 6.111, -16.425], [0.54, 2.744, -16.423], [0.539, 8.356, -16.404], [1.658, 4.985, -16.407], [-1.695, 3.873, -16.407], [-0.568, 0.514, -16.398], [2.779, 7.222, -16.402], [-2.809, 1.645, -16.399], [-5.618, 4.406, -14.369], [-3.336, 8.9, -14.326], [-6.7, 7.711, -14.319], [-2.274, 5.612, -14.32], [-4.428, 12.24, -14.282], [-0.071, 10.052, -14.271], [-1.106, 2.186, -14.248], [1.08, 6.683, -14.252], [-1.214, 7.831, -13.261], [-5.523, 9.862, -12.754], [-0.02, 4.446, -12.761], [-3.468, 3.485, -12.723], [-7.644, 5.456, -12.691], [2.199, 8.912, -12.643], [-2.161, 10.871, -11.928], [-2.438, 7.119, -11.076], [2.295, 6.796, -10.362], [-2.27, 2.128, -10.249], [-4.665, 6.733, -9.477], [-4.128, 11.216, -9.327], [-0.346, 11.117, -9.312], [0.255, 2.252, -9.332], [-0.173, 6.677, -9.238], [-4.472, 4.572, -7.916], [-4.446, 8.875, -7.919], [0.03, 0.068, -7.844], [-0.011, 4.369, -7.796], [-0.024, 8.936, -7.798], [-6.702, 4.468, -6.376], [2.234, 4.468, -6.376], [2.234, 8.936, -6.376], [-2.234, 4.468, -6.376], [-2.234, 8.936, -6.376], [-2.234, 11.169, -4.653], [-6.702, 6.702, -4.653], [2.234, 6.702, -4.653], [-2.234, 2.234, -4.653], [-2.234, 6.702, -4.653], [0.0, 11.169, -2.929], [-4.468, 6.702, -2.929], [-4.468, 11.169, -2.929], [0.0, 2.234, -2.929], [0.0, 6.702, -2.929], [-4.468, 4.468, -1.464], [-4.468, 8.936, -1.464], [0.0, 0.0, -1.464], [0.0, 4.468, -1.464], [0.0, 8.936, -1.464], [-6.702, 4.468, 0.0], [2.234, 4.468, 0.0], [2.234, 8.936, 0.0], [-2.234, 4.468, 0.0], [-2.234, 8.936, 0.0], [-2.234, 11.169, 1.724], [-6.702, 6.702, 1.724], [2.234, 6.702, 1.724], [-2.234, 2.234, 1.724], [-2.234, 6.702, 1.724], [0.0, 11.169, 3.447], [-4.468, 6.702, 3.447], [-4.468, 11.169, 3.447], [0.0, 2.234, 3.447], [0.0, 6.702, 3.447], [-4.468, 4.468, 4.912], [-4.468, 8.936, 4.912], [0.0, 0.0, 4.912], [0.0, 4.468, 4.912], [0.0, 8.936, 4.912], [-6.702, 4.468, 6.376], [2.234, 4.468, 6.376], [2.234, 8.936, 6.376], [-2.234, 4.468, 6.376], [-2.234, 8.936, 6.376], [-2.434, 11.175, 8.0], [-6.756, 6.707, 8.154], [2.184, 6.723, 8.085], [-1.969, 2.212, 8.076], [-2.18, 6.738, 8.165], [-4.52, 10.812, 9.773], [-0.019, 11.076, 9.538], [0.034, 6.612, 9.875], [0.046, 2.257, 10.046], [-4.543, 6.836, 10.043], [-4.28, 13.191, 10.49], [-4.383, 4.394, 10.685], [-0.004, 8.913, 11.008], [-5.333, 7.343, 12.812], [-2.905, 12.248, 13.073], [-1.836, 8.599, 13.09], [1.732, 9.699, 13.096], [2.78, 6.171, 13.15], [-0.549, 5.077, 13.269], [-3.985, 4.247, 13.271], [-0.654, 10.882, 14.693], [0.532, 7.418, 14.69], [-3.93, 9.787, 14.745], [3.856, 8.576, 14.755], [1.67, 4.03, 14.766], [-1.726, 2.972, 14.762], [-2.8, 6.4, 14.76], [-6.232, 5.363, 14.77], [-0.046, 9.165, 16.809], [-5.641, 3.608, 16.848], [-3.419, 2.457, 16.857], [-3.385, 8.061, 16.853], [-2.271, 10.306, 16.863], [2.177, 8.027, 16.86], [1.082, 5.781, 16.863], [-4.502, 5.834, 16.871], [-2.278, 4.69, 16.862], [-5.608, 9.159, 16.875], [-1.147, 6.921, 16.866], [-7.878, 4.712, 16.875], [-1.175, 1.331, 16.866], [-4.51, 11.401, 16.882], [-0.052, 3.552, 16.881], [-6.745, 6.931, 16.917], [-1.715, 8.609, 19.057], [-0.603, 5.25, 19.071], [2.745, 6.362, 19.074], [-5.063, 7.493, 19.086], [-3.96, 4.144, 19.068], [1.62, 9.718, 19.061], [0.505, 1.899, 19.086], [-2.833, 11.962, 19.074], [-2.834, 6.372, 19.95], [-1.731, 3.018, 19.942], [1.631, 4.133, 19.948], [-6.189, 5.26, 19.958], [-0.603, 10.84, 19.944], [0.509, 7.486, 19.939], [3.86, 8.601, 19.948], [-3.95, 9.726, 19.95], [-1.164, 6.93, 21.48], [-0.052, 3.578, 21.475], [-5.625, 9.161, 21.479], [-4.509, 5.817, 21.485], [-3.402, 2.466, 21.483], [2.186, 8.041, 21.477], [-7.866, 4.693, 21.485], [-2.277, 10.283, 21.481], [-2.285, 4.698, 22.355], [-1.166, 1.345, 22.34], [-6.745, 6.933, 22.35], [-5.631, 3.582, 22.369], [-0.05, 9.163, 22.334], [1.07, 5.807, 22.338], [-4.508, 11.392, 22.351], [-3.394, 8.049, 22.381]]}}], "notes_on_the_results": {"notes": ["in cell 1 the two interfaces together are rich in the semiconductor's anions, as the search could choose among a face's endings and add atoms; a real contact with fewer to draw on could have another barrier", "the search could add or remove atoms at the chemical potentials given, as if from a reservoir, and the interface energy includes what that gained; had the two crystals been their only source, with pure elements left over or the alloy's proportions shifted, the same cells would give 1.25 J/m², or less if those elements reacted in turn", "along (001) this ordered alloy is a stack of pure planes, and the search tried only three of each face's four endings, so which parent compound's layer meets the contact, and a surplus of up to a plane, may come from that limit or from only a slight preference"]}, "run_times": ["structure search with the learned potential PET-MAD (165 atoms): 799 s on 16 vCPUs (AMD EPYC).", "r²SCAN relaxation in our DFT code (165 atoms): 522 s on 16 vCPUs (Intel Xeon).", "r²SCAN single point in our DFT code (165 atoms): 730 s on 60 vCPUs (Intel Xeon)."]}